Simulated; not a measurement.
{"material": "amorphous Ge₃₄Se₅₁Te₁₅", "nominal_atomic_percent": {"Ge": 34.0, "Se": 51.0, "Te": 15.0}, "how_its_cells_were_made": "A learned potential (a NEP) cooled 6 melts of about 100 atoms (starting temperature 1200 K) at 0.7 K/ps, under 0.3 GPa, and another, PET-MAD, annealed them. VASP, in r²SCAN+rVV10 without spin, then relaxed each glass's atoms and volume at 0 K. The melts were cooled under a load, which was chosen to bring six trial glasses near their measured densities. So fast a quench leaves more disorder than a real glass has, and the composition may really crystallise or unmix.", "cell": "Number 6 of 6. One cell's values scatter about the glass's.", "atoms_in_the_cell": {"Ge": 34, "Se": 51, "Te": 15}, "structure": {"method": "A learned potential's quench, last relaxed in r²SCAN+rVV10 by our DFT code.", "cubic_cell_side_angstrom": 14.522, "positions_angstrom": {"Ge": [[6.96, 2.3, 6.23], [10.29, 8.14, 8.6], [1.95, 4.48, 2.11], [9.63, 0.54, 2.42], [2.35, 3.74, 12.08], [3.37, 3.04, 9.09], [10.49, 3.91, 2.07], [10.16, 13.88, 8.82], [13.37, 2.74, 10.81], [13.71, 8.3, 9.75], [0.16, 8.28, 2.39], [5.25, 11.07, 11.46], [10.19, 1.74, 7.81], [6.32, 8.85, 5.7], [11.86, 6.38, 0.87], [3.25, 7.34, 4.57], [1.83, 13.15, 5.13], [7.55, 2.35, 10.73], [4.52, 4.96, 6.31], [4.1, 1.9, 12.07], [12.12, 11.24, 8.52], [7.96, 11.68, 3.35], [1.39, 11.64, 2.48], [12.37, 5.33, 8.47], [5.94, 9.1, 1.74], [7.43, 1.72, 2.61], [7.06, 13.1, 6.54], [3.67, 11.15, 8.13], [6.26, 6.75, 14.26], [12.55, 11.78, 12.22], [7.89, 1.13, 13.71], [0.57, 1.65, 2.67], [7.09, 8.61, 11.12], [12.4, 9.71, 0.26]], "Se": [[11.35, 4.29, 14.41], [6.69, 11.3, 1.34], [0.86, 7.39, 4.48], [5.67, 2.09, 4.21], [7.49, 7.34, 1.72], [14.14, 6.82, 7.96], [0.42, 7.84, 11.71], [10.04, 0.75, 0.07], [2.16, 4.89, 9.96], [2.78, 13.31, 7.26], [7.99, 3.34, 12.85], [4.56, 9.33, 3.83], [11.11, 5.97, 3.09], [14.23, 6.7, 0.68], [9.32, 12.74, 6.77], [11.5, 8.03, 10.62], [14.42, 2.1, 8.73], [9.22, 2.25, 5.6], [12.34, 4.87, 10.78], [3.21, 3.02, 6.73], [11.4, 1.99, 3.16], [11.34, 11.81, 14.28], [2.81, 1.01, 10.08], [14.26, 3.81, 2.98], [6.17, 0.79, 0.79], [2.6, 2.14, 1.58], [9.03, 3.38, 9.22], [6.67, 4.51, 7.16], [4.77, 8.85, 10.67], [5.0, 4.71, 14.52], [3.28, 12.84, 3.25], [10.32, 6.03, 7.5], [11.26, 9.6, 7.02], [0.19, 11.51, 4.52], [12.71, 9.56, 2.69], [4.31, 5.29, 3.93], [5.38, 3.51, 10.48], [7.45, 10.64, 12.29], [8.11, 3.95, 2.1], [10.71, 8.11, 14.29], [4.72, 8.56, 14.3], [5.99, 10.94, 7.05], [12.38, 13.41, 7.72], [0.22, 2.82, 12.74], [6.24, 0.54, 7.73], [7.99, 8.65, 8.89], [4.97, 12.61, 9.7], [7.63, 6.62, 12.26], [1.98, 9.51, 1.52], [14.33, 10.48, 9.01], [6.53, 13.35, 4.24]], "Te": [[0.73, 0.96, 5.15], [3.71, 12.08, 13.3], [14.01, 13.84, 11.56], [12.68, 3.1, 7.14], [1.83, 11.8, 11.25], [2.73, 5.65, 13.82], [0.63, 12.89, 0.31], [13.33, 0.12, 1.41], [8.57, 9.42, 4.35], [3.53, 7.22, 7.15], [11.61, 0.95, 11.41], [10.53, 11.46, 10.6], [0.12, 10.09, 13.08], [10.32, 12.69, 3.1], [7.53, 14.38, 11.45]]}}, "density": {"method": "The volume that VASP's r²SCAN+rVV10 gave after the learned potential's quench.", "known_error": "It was about 4% under the measured density in 32 chalcogenide glasses and films.", "g_per_cm3": 4.56}, "thermal_conductivity": {"method": "Calculated by the harmonic theory of Allen and Feldman, in r²SCAN+rVV10 without spin, by our plane-wave PAW DFT code. That relaxed the cell's atoms again at its volume, to 0.003 eV/Å, and found its force constants by perturbation theory, at 300 eV and Γ. They were interpolated to 4×4×4 wavevectors, with the long-ranged forces of the Born charges. A mode's diffusivity sums its couplings to the others by the heat flux, and we gave that sum's delta function a Gaussian's standard deviation of 0.38 meV, which is four spacings of the lower half of the modes. The modes have Bose–Einstein statistics, and the structure is frozen at every temperature. Anharmonicity, the long free paths of sound waves, any electrons' heat and a film's interfaces are left out.", "known_error": "It usually reads low, and it failed its check on changes. For about 35 chalcogenide glasses and films at room temperature, it gave a median of about 0.75 of the measured value, and 0.6 to 1.15 for eight in ten. Most bulk selenides read about 0.7, as did Ge₂Sb₂Te₅, the best-measured film, while one laboratory's films and two Te-rich glasses mostly read high. It followed the changes among bulk Ge–Ga–Se glasses, but among like tellurides it did worse than assuming none. Other temperatures are unchecked, and many such glasses soften or crystallise below 600 K.", "at_300_k_w_per_m_k": 0.149, "along_x_y_and_z_at_300_k_w_per_m_k": [0.129, 0.172, 0.147], "by_temperature_w_per_m_k": {"100 K": 0.134, "150 K": 0.143, "200 K": 0.146, "250 K": 0.148, "300 K": 0.149, "400 K": 0.151, "500 K": 0.151, "600 K": 0.151}}, "dielectric_response": {"method": "Perturbation theory in r²SCAN+rVV10 by our DFT code, on one shifted k-point, with the ions' part from the harmonic modes at Γ. One soft mode can dominate that part in a cell.", "known_error": "These weren't checked against measurements, and defect levels in a quenched cell's gap can inflate them. In 99 chalcogenide cells the electronic constant was a median 6% above that of a method in VASP, and the static one 9%. In this cell, the program warned that the k-points may be too few for this response.", "electronic_dielectric_constant": 8.4, "static_dielectric_constant": 12.4, "mean_born_charges_e": {"Ge": 2.29, "Se": -1.39, "Te": -0.49}}, "run_times": ["r²SCAN+rVV10 relaxation, perturbation theory with a field and Allen–Feldman sums in our DFT code (100 atoms): 1,030 s on 16 vCPUs (AMD EPYC)."]}